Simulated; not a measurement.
{"formula": "Mg2TeSe", "space_group": "Cm", "property": "point defect", "of": {"defect": "N on Te's site", "site": ["Te", "2a", 0.6741, 0, 0.5307]}, "method": {"name": "HSE06 supercell at one k-point, with the atoms held where r²SCAN+rVV10 left them after a search in PBEsol, and corrected for its size", "program": "VASP 6.6.1, with our DFT code for the band gap and the permittivities, and pydefect 0.10.1 for the correction", "known_error": "Only two deep acceptors' levels were checked, which were 0.06 and 0.13 eV deeper than measured; it binds localised holes less deeply than our study in r²SCAN, by up to 2 eV in the widest gaps."}, "notes": ["Charges from +3 to −1 were calculated, in a supercell of 48 atoms whose images lie 11.5 Å apart. There, at one mean-value k-point, away from Γ, VASP relaxed 15 defect structures with PBEsol, and then, with r²SCAN+rVV10, the best at each charge that the defect held. A relaxation stops, often at its first step in the second functional, once it is predicted to gain under 4 meV more in the first or 8 meV in the second, and that gain is counted. One that runs out of steps may have up to 50 meV left. The size correction (after Kumagai and Oba) uses a static permittivity of 7.0 to 7.1 by axis. Of two sites it is on the one that is lowest at a charge of −1, by 0.00 eV in PBEsol. Its other charges were started only there, and on another site its levels may differ.", "Only the nearest neighbours are listed, so longer bonds may be left out.", "The remaining notes are on the crystal's structure and ground state.", "The gap in r²SCAN+rVV10 is typically 20 to 30% too narrow, by our tests.", "With spin–orbit coupling a gap in r²SCAN+rVV10 is usually too narrow, so it needn't be nearer the real one than the gap without."], "caution": "Some of these results are doubtful; see the notes after them.", "structure": {"cell": {"a": 14.476, "b": 4.377, "c": 7.567, "beta": 100.3}, "sites": [["Mg", "2a", 0, 0, 0], ["Mg", "2a", 0.2345, 0, 0.7426], ["Mg", "2a", 0.4795, 0, 0.4596], ["Mg", "2a", 0.7451, 0, 0.2121], ["Te", "2a", 0.4294, 0, 0.7971], ["Te", "2a", 0.6741, 0, 0.5307], ["Se", "2a", 0.1814, 0, 0.0488], ["Se", "2a", 0.9257, 0, 0.2862]], "relaxed_in": "r²SCAN+rVV10", "starting_structure": "a calculated one from the Alexandria database"}, "values": {"host_band_gap_eV": 3.01, "stable_charges": [0, -1], "further_charges_may_be_stable": true, "transition_levels": [{"charges": "0/-1", "above_valence_band_eV": null, "below_conduction_band_eV": null}]}, "ground_state": {"method": "r²SCAN+rVV10", "program": "our DFT code", "energy_above_hull_meV_per_atom": 26, "magnetic_order": "none"}, "notes_on_the_results": {"notes": ["VASP then ran HSE06 on two of the defect's structures and on the perfect cell, with the atoms held. Those are the states that were stable in r²SCAN or might become so, and the hybrid hasn't tested any other charge. The valence-band top is the perfect cell's highest level, moved by r²SCAN's step from its k-point to the true top, and the gap of 3.0 eV is HSE06's by our DFT code. These values leave out spin–orbit coupling, which narrows the ground state's gap by 0.10 eV.", "As the Fermi level rises through the gap, the defect's charge goes from 0 to −1. (0/−1) isn't settled: at a charge of 0, the study in r²SCAN, with self-interaction taken out, traps its hole, and the hybrid binds it less than that study does, and by under 0.6 eV if at all, on a structure from that study. It isn't known whether the defect can turn positive.", "Counting from the valence-band top, the study from r²SCAN+rVV10's energies, in the same gap, has (0/−1) at 0.59 eV. That study's energy at a charge of 0 isn't plain r²SCAN's, whose self-interaction tends to spread a carrier. The trapped hole's energy is taken from its orbital, as calculated in the same structure without that carrier.", "At a charge of −1, it has 4 Mg at 2.05 Å, where Te had 4 Mg at 2.77 Å, and 4 Mg atoms have moved 0.7 to 0.8 Å towards the defect's site.", "With self-interaction taken out, the study in r²SCAN traps a hole 0.59 eV from the valence-band top, at a charge of 0. Methods can differ by half an eV or more on such a carrier, even on one structure.", "These further numbers aren't settled. A state at a charge of 0 isn't counted, since a carrier is bound less than in r²SCAN with its self-interaction taken out. If it is counted, then by HSE06's own states, at 0 and −1, (0/−1) lies 0.24 eV above the valence-band top.", "No starting structure put a second hole into the first one's distortion, so a state with two may lie lower than any here, which would deepen its level or add one.", "HSE06 often makes so wide a gap too narrow, by a few tenths of an eV or, in the widest, by over 2 eV, so levels may lie further from one edge or both than is given, and one just inside the true gap may be missed.", "Another form of this crystal is 3 meV per atom lower, so this one may be unstable to a distortion that this supercell can't hold."]}, "run_times": {"this_property": ["Our DFT code, r²SCAN single point, 2 runs (8 atoms): 9 s (48 k-points) and 21 s (160 k-points) on 4 vCPUs (AMD EPYC).", "Our DFT code, r²SCAN single point with band energies, 3 runs (8 atoms, 48 k-points): from 12 s (bands at 16 k-points) to 26 s (bands at 97 k-points) on 4 vCPUs (AMD EPYC), summing to 50 s.", "Our DFT code, HSE06 single point with band energies (8 atoms, 48 k-points, bands at 1 k-point): 46 s on 16 vCPUs (AMD EPYC).", "Our DFT code, r²SCAN single point with band energies (8 atoms, 80 k-points, bands at 4 k-points): 24 s on 4 vCPUs (Intel Xeon).", "Our DFT code, r²SCAN DFPT Γ-point phonons, permittivity and Born charges with their ground state (8 atoms, 72 k-points, further k-points of its own for the field's response): 55 s on 16 vCPUs (Intel Xeon).", "pydefect, finite-size charge corrections, 24 runs: 2 s each on 4 vCPUs, summing to 48 s.", "Its runs, timed or not, include those on the perfect crystal, and the semilocal search for the defect's structures."]}}